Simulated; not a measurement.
{"formula": "In2O3", "space_group": "R-3c", "property": "Seebeck coefficient against doping and temperature", "of": {"carriers": "electrons"}, "method": {"name": "Boltzmann equation at a constant relaxation time, on HSE06's bands with spin–orbit coupling, as our own script fitted them to its levels and r²SCAN's", "program": "The DFT code and BoltzTraP2 26.3.1"}, "notes": ["BoltzTraP2 interpolated the bands from 223 k-points that symmetry leaves distinct, and misses further points near the edges by about 3 meV.", "Each mass is that of one parabolic band with as many electrons and the same conductivity or Seebeck coefficient.", "The values without an axis are for grains of all orientations side by side.", "While one sign of carrier conducts, the coefficient depends on how the relaxation time changes with energy, and not on its length. The second set of values has scattering in proportion to the density of states, which in doped crystals missed measurements by more, nearly always falling short, and sometimes had the wrong sign.", "The highest power factor is sought among the dopings of 10¹⁷ to 10²¹ per cm³ that give the coefficient the carriers' own sign, and leave the Fermi level within 0.5 eV of the gap.", "Doping only moves the Fermi level in the static crystal's bands, which is crude at 10²¹ per cm³. Phonon drag and polarons are left out, and whether the crystal can be so doped or so heated isn't calculated.", "The remaining notes are on the crystal's structure and ground state.", "The measured crystal that matches it was made under high pressure, and may be only metastable at normal pressure.", "A real form can lie above another if it is made at high pressure or temperature. DFT can also misrank two forms, as r²SCAN puts rutile above anatase, and hcp Co above bcc.", "The gap of an oxide of Zn, Cd, In or tetravalent Sn in r²SCAN is often half the real one."], "caution": "Some of these results are doubtful; see the notes after them.", "structure": {"cell": {"a": 5.508, "c": 14.561}, "sites": [["In", "12c", 0, 0, 0.143], ["O", "18e", 0.2966, 0, 0.25]], "relaxed_in": "r²SCAN", "starting_structure": "a measured one from the Crystallography Open Database"}, "values": {"net_doping_per_cm3": [1e+18, 1e+19, 1e+20, 1e+21], "seebeck_coefficient_microvolt_per_K": {"300 K": [-293, -120, -31, null], "600 K": [-382, -194, -60, null], "900 K": [-436, -243, -88, null]}, "seebeck_coefficient_with_scattering_by_density_of_states_microvolt_per_K": {"300 K": [-245, -86, -16, null], "600 K": [-333, -150, -33, null], "900 K": [-384, -194, -52, null]}, "seebeck_coefficient_by_axis_microvolt_per_K": {"a": {"300 K": [-293, -120, -31, null], "600 K": [-382, -194, -61, null], "900 K": [-436, -243, -88, null]}, "c": {"300 K": [-293, -120, -30, null], "600 K": [-382, -193, -60, null], "900 K": [-435, -242, -88, null]}}, "conductivity_over_relaxation_time_1e18_per_ohm_m_s": {"300 K": [0.13, 1.3, 11, null], "600 K": [0.13, 1.3, 11, null], "900 K": [0.12, 1.2, 11, null]}, "conductivity_over_relaxation_time_by_axis_1e18_per_ohm_m_s": {"a": {"300 K": [0.13, 1.3, 12, null], "600 K": [0.13, 1.3, 11, null], "900 K": [0.13, 1.2, 11, null]}, "c": {"300 K": [0.13, 1.3, 11, null], "600 K": [0.13, 1.2, 11, null], "900 K": [0.12, 1.2, 11, null]}}, "fermi_level_above_the_conduction_band_bottom_eV": {"300 K": [-0.02, 0.07, 0.35, null], "600 K": [-0.1, 0.04, 0.34, null], "900 K": [-0.2, 0.0, 0.33, null]}, "conductivity_mass_in_electron_masses": {"300 K": [0.21, 0.22, 0.25, null], "600 K": [0.22, 0.22, 0.25, null], "900 K": [0.23, 0.23, 0.25, null]}, "seebeck_mass_in_electron_masses": {"300 K": [0.21, 0.21, 0.22, null], "600 K": [0.21, 0.21, 0.22, null], "900 K": [0.21, 0.21, 0.22, null]}, "highest_power_factor_over_relaxation_time_1e10_W_per_m_K2_s": {"300 K": 1.9, "600 K": 5.2, "900 K": 9.4}, "doping_at_that_power_factor_per_cm3": {"300 K": 8e+18, "600 K": 2e+19, "900 K": 4e+19}, "seebeck_coefficient_at_that_power_factor_microvolt_per_K": {"300 K": -132, "600 K": -134, "900 K": -133}, "gap_of_these_bands_eV": 2.73}, "ground_state": {"method": "r²SCAN", "program": "dft", "energy_above_hull_meV_per_atom": 21, "magnetic_order": "none"}, "notes_on_the_results": {"notes": ["The bands are r²SCAN's, corrected by a fit to HSE06's own levels at 54 k-points. Near the edges the fit misses a point that is left out of it by about 5 meV, on average.", "The bands have a gap of 2.73 eV, against a gap of 1.80 eV in r²SCAN with spin–orbit coupling.", "Within 0.3 eV of their bottom, the conduction bands have minima at Γ (one valley).", "A null Seebeck coefficient at one doping is where the Fermi level would lie over 0.5 eV beyond the gap, which wasn't calculated.", "The remaining notes are on the crystal's structure and ground state.", "The crystal lies 21 meV per atom above another structure of this formula, a measured one (COD 2310009) in space group Ia-3."], "on_the_method": {"known_error": "In our only tests with gaps over 1 eV in r²SCAN, on three oxides and TiCoSb, whose gaps reach 2.2 eV, it fell short of all 14 measured coefficients, typically by a third."}}, "run_times": {"this_property": ["r²SCAN+SOC single point with band energies, 4 runs (10 atoms, 4×4×4 k-mesh): from 5 s (bands at 20 k-points) to 18 s (bands at 162 k-points) on 16 vCPUs (AMD EPYC), summing to 36 s.", "r²SCAN+SOC single point with band energies, 2 runs (10 atoms, 4×4×4 k-mesh): 10 s (bands at 6 k-points) and 11 s (bands at 7 k-points) on 4 vCPUs (AMD EPYC).", "Gaussian-process model of a hybrid's correction to the bands, 3 runs: 2 s each on 4 vCPUs (AMD EPYC), summing to 6 s.", "HSE06+SOC single point with band energies, 2 runs (10 atoms, 3×3×3 k-mesh, light settings): 37 s (bands at 20 k-points) and 76 s (bands at 28 k-points) on 16 vCPUs (AMD EPYC).", "BoltzTraP2, band interpolation and Boltzmann transport (10 atoms, 10 bands, 223 irreducible k-points): 7 s on 4 vCPUs (AMD EPYC).", "BoltzTraP2, band interpolation and search for valleys (10 atoms, 10 bands, 223 irreducible k-points): 4 s on 4 vCPUs (AMD EPYC).", "Together these used 42 vCPU-minutes."]}}